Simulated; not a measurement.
{"formula": "Sc2O2S", "space_group": "P6_3/mmc", "property": "point defect", "of": {"defect": "Sc vacancy"}, "method": {"name": "r²SCAN supercell at one k-point, searched from several starting structures in PBEsol, corrected for its size, and set against HSE06's band edges", "program": "VASP 6.6.1, with our DFT code for the band edges and the permittivity, and pydefect 0.10.1 for the correction", "known_error": "This sort of defect wasn't checked systematically, but donors' levels deeper than 0.1 eV were 0.4 eV from measured ones on average, and anion vacancies' 0.6 eV, and localised holes were up to 0.8 eV too deep; formation energies were 0.5 eV off for Schottky and Frenkel pairs, nearly all in halides, and a like calculation of neutral oxygen vacancies was 0.8 eV off."}, "notes": ["Charges from +1 to −3 were calculated, in a supercell of 90 atoms whose images lie 10.6 Å apart. There, at one mean-value k-point, away from Γ, VASP relaxed 27 defect structures with PBEsol, and then, with r²SCAN, the best at each charge that the defect held. A relaxation stops, often at its first step in the second functional, once it is predicted to gain under 4 meV more in the first or 8 meV in the second, and that gain is counted. One that runs out of steps may have up to 50 meV left. The size correction (after Kumagai and Oba) uses a static permittivity of 15.2 to 19.6 by axis.", "At a charge of −1 or above, the vacancy's holes can bond the anions around it in many ways. So further starting structures brought those anions together, or moved one towards the empty site. The most promising new structures, if any, were also relaxed in r²SCAN, and count where it finds them clearly lower. A still lower one isn't ruled out.", "The remaining notes are on the crystal's structure and ground state.", "The gap in r²SCAN is typically 20 to 30% too narrow, by our tests."], "caution": "Some of these results are doubtful; see the notes after them.", "values": {"host_band_gap_eV": 3.18, "stable_charges": [1, -2, -3], "transition_levels": [{"charges": "+1/-2", "above_valence_band_eV": 0.78, "below_conduction_band_eV": 2.41}, {"charges": "-2/-3", "above_valence_band_eV": 0.96, "below_conduction_band_eV": 2.22, "kind": "hole localised at the defect"}], "formation_energy_with_fermi_level_at_valence_band_top_eV": {"+1": 3.38, "0": 4.88, "-1": 5.43, "-2": 5.72, "-3": 6.68}, "formation_energy_with_fermi_level_in_mid_gap_eV": 1.91, "growth_for_these_energies": {"favours_the_defect": "most", "chemical_potentials_from_elements_at_0_K_eV": {"Sc": -5.75}, "in_equilibrium_with": ["elemental S", "solid Sc₂O₃ from the Materials Project"]}, "opposite_growth": {"chemical_potentials_from_elements_at_0_K_eV": {"Sc": -1.36}, "in_equilibrium_with": ["solid Sc₂O₃ from the Materials Project", "solid Sc₅S₆ from Alexandria"], "adds_to_formation_energy_eV": 4.39}, "unpaired_electrons": {"+1": 0, "-2": 1, "-3": 0}}, "structure": {"cell": {"a": 3.528, "c": 12.543}, "sites": [["Sc", "4f", "1/3", "2/3", 0.1065], ["O", "4f", "1/3", "2/3", 0.5652], ["S", "2b", 0, 0, 0.25]], "relaxed_in": "r²SCAN", "starting_structure": "a measured one from the Crystallography Open Database"}, "ground_state": {"method": "r²SCAN", "program": "our DFT code", "energy_above_hull_meV_per_atom": 0, "magnetic_order": "none"}, "notes_on_the_results": {"notes": ["Aligned by the mean electrostatic potential, HSE06's valence-band top lies 0.35 eV below r²SCAN's, and its conduction-band bottom 0.47 eV above r²SCAN's, whose gap is 2.36 eV with the supercell's settings. Unless it is said below, a deep level stays put while those edges move, so its depth changes by that edge's shift.", "The level (+1/−2) takes more than one electron at once (negative U), and there the charge 0 lies 0.72 eV higher and −1 lies 0.49 eV higher. At the level (−2/−3) the hole is localised on a single S (one with 5 Sc neighbours). Its energy is taken from the orbital that it empties, in the distorted cell with that orbital filled, since r²SCAN would spread it out, and moves with the valence-band top from r²SCAN to HSE06. In our tests holes that spread this far over their neighbours came out 0.2 to 0.3 eV too deep in a cell of the usual size.", "At a charge of −3, its 4 nearest O (at first 2.10 to 2.15 Å away) move about 0.25 Å outwards. At a charge of +1, one S atom nearby moves 2.0 Å towards the site, and then has 2 S at 2.09 Å. At a charge of −2 the defect has the localised hole. 33% of its orbital is on one S, with 36% in all on four more S nearby. The first S's 5 bonds to Sc, of 2.64 to 2.72 Å, change by between −0.01 and +0.13 Å.", "At a charge of −1 it or the atoms near it can rearrange, but the best such structure that was found misses being stable by 0.49 eV where it comes nearest: its 4 nearest O (at first 2.10 to 2.15 Å away) move by 0.1 to 0.5 Å outwards, and two S have formed a bond of 2.13 Å.", "The following capture's numbers are only for information, and aren't settled, since the carrier is loosely trapped, and in GaN such a one's emission came out 0.8 eV too low. At a charge of −2 the defect can capture an electron from the conduction-band bottom, which frees 2.22 eV. The atoms then move, by 1.2 amu^½ Å in mass-weighted distance, and give 0.45 eV to phonons, so the emission peaks at 1.77 eV. Of that relaxation, 0.21 eV is the correction for the cell's size, mostly for the ions' polarisation beyond it. The motion and its forces are only those within the cell. By the forces that set off that motion, the phonons' mean energy is 55 meV, and so the Huang–Rhys factor is 8.2. That makes the band 0.37 eV wide at half its height in the cold, and 0.42 eV at 300 K. The two states' parabolas cross 1.7 eV up, which is the classical barrier to capture without light. Any error in HSE06's gap passes into these energies.", "O₂ is taken as no richer than at 1000 K and 1 bar, and all else is at 0 K. With the Fermi level less than 0.96 eV below the conduction-band bottom its energy is below zero, so it would form until it had pushed the Fermi level back.", "Only the nearest neighbours are listed, so longer bonds may be left out. HSE06 often makes so wide a gap too narrow, by a few tenths of an eV or, in the widest, by over 2 eV, so levels may lie further from one edge or both than is given, and one just inside the true gap may be missed. The edges' error also passes into the formation energies of charged states, and of those with a shallow or localised carrier."]}, "run_times": {"this_property": ["Our DFT code, r²SCAN single point (10 atoms, 98 k-points): 7 s on 4 vCPUs (AMD EPYC).", "Our DFT code, HSE06 single point with band energies (10 atoms, 98 k-points, bands at 1 k-point): 37 s on 16 vCPUs (AMD EPYC).", "Our DFT code, r²SCAN single point with band energies (10 atoms, 192 k-points, bands at 4 k-points): 7 s on 4 vCPUs (AMD EPYC).", "Our DFT code, r²SCAN DFPT Γ-point phonons, permittivity and Born charges with their ground state (10 atoms, 98 k-points, further k-points of its own for the field's response): 21 s on 16 vCPUs (AMD EPYC).", "pydefect, finite-size charge corrections, 36 runs: 1 to 7 s each on 4 vCPUs (AMD EPYC), summing to 85 s.", "Its runs, timed or not, include those on the perfect crystal, and any on an element, but not those behind its hull of competing phases."]}}